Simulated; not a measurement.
{"formula": "SrMgSi", "space_group": "Pnma", "property": "point defect", "of": {"defect": "interstitial H"}, "method": {"name": "HSE06 supercell at one k-point, with the atoms held where r²SCAN left them after a search in PBEsol, and corrected for its size", "program": "VASP 6.6.1, with our DFT code for the band gap and the permittivities, our DFT code for the step to the valence-band top, and pydefect 0.10.1 for the correction", "known_error": "Hydrogen's levels were 0.09 eV from measured ones on average in eight semiconductors. Any check of this hybrid's levels against measurement, here or in the notes, used r²SCAN's step from the supercell's highest filled level to the valence-band top. None was repeated with the hybrid's own step, which is used here. That step is calculated in our DFT code, and is taken to be the same in VASP."}, "notes": ["Only its likeliest places were calculated, so a lower one may have been missed. Only the nearest neighbours are listed, so longer bonds may be left out.", "The remaining notes are on the crystal's structure and ground state.", "A real form can lie above another if it is made at high pressure or temperature. DFT can also misrank two forms, as r²SCAN puts rutile above anatase, and hcp Co above bcc."], "caution": "Some of these results are doubtful; see the notes after them.", "structure": {"cell": {"a": 7.82, "b": 4.597, "c": 8.476}, "sites": [["Sr", "4c", 0.0139, 0.25, 0.1843], ["Mg", "4c", 0.1427, 0.25, 0.5646], ["Si", "4c", 0.2824, 0.25, 0.8923]], "relaxed_in": "r²SCAN", "starting_structure": "a calculated one from the Materials Project"}, "values": {"host_band_gap_eV": 0.35, "stable_charges": [1, -1], "further_charges_may_be_stable": true, "transition_levels": [{"charges": "+1/-1", "above_valence_band_eV": 0.08, "below_conduction_band_eV": 0.27}]}, "ground_state": {"method": "r²SCAN", "program": "our DFT code", "energy_above_hull_meV_per_atom": 12, "magnetic_order": "none"}, "notes_on_the_results": {"notes": ["Charges from +1 to −1 were calculated, in a supercell of 48 atoms whose images lie 11.5 Å apart. There, at one mean-value k-point, away from Γ, VASP relaxed eleven defect structures with PBEsol, and then, with r²SCAN, the best at each charge that the defect held. A relaxation stops, often at its first step in the second functional, once it is predicted to gain under 4 meV more in the first or 8 meV in the second, and that gain is counted. One that runs out of steps may have up to 50 meV left. The size correction (after Kumagai and Oba) uses a static permittivity of 24 to 30 by axis, from our DFT code's perturbation theory with r²SCAN. That functional gives this crystal a direct gap of only 0.27 eV, so the permittivity is a rough one, from a coarse k-mesh that avoids the points of high symmetry.", "VASP then ran HSE06 on three of the defect's structures and on the perfect cell, with the atoms held. Those are the states that were stable in r²SCAN or might become so, and the hybrid hasn't tested any other charge. The valence-band top is the perfect cell's highest level, moved by HSE06's own step from its k-point to the true top, and the gap of 0.4 eV is HSE06's by our DFT code. The step from the perfect cell's highest filled level to the valence-band top is 0.34 eV, by two HSE06 runs in our DFT code on r²SCAN's structures: the perfect supercell at its one k-point, and the crystal's own cell on a k-mesh. Having only one k-point shifts that level, usually downwards through the exact exchange, and counting the step from it cancels that error.", "As the Fermi level rises through the gap, the defect's charge goes from +1 to −1. (+1/−1) lies 0.08 eV above the valence-band top and 0.27 eV below the conduction-band bottom. It takes more than one electron at once, but there the charge 0 lies 0.08 eV higher by a hydrogen-like estimate, so near that a negative U isn't shown.", "Counting from the valence-band top, the study from r²SCAN's energies, in the same gap, has (+1/−1) at 0.10 eV.", "At a charge of +1, it has 1 Si at 1.58 Å. At a charge of −1, it has 1 Mg at 1.87 Å and 3 Sr at 2.27 to 2.42 Å.", "The level (+1/−1) lies so near the valence-band top that the charge +1 may not be stable.", "The remaining notes are on the crystal's structure and ground state.", "The crystal lies 12 meV per atom above another structure of this formula, one built by analogy with a form of BaMgSi, in space group P4/nmm.", "In r²SCAN, a gap as narrow as this crystal's is often half the real one, or less."]}, "run_times": {"this_property": ["Our DFT code, r²SCAN single point (12 atoms, 45 k-points): 5 s on 4 vCPUs (AMD EPYC).", "Our DFT code, HSE06 single point with band energies, 2 runs (12 atoms, 54 k-points, bands at 4 k-points): 80 to 91 s each on 16 vCPUs (Intel Xeon).", "Our DFT code, r²SCAN single point with band energies (12 atoms, 72 k-points, bands at 4 k-points): 7 s on 4 vCPUs (AMD EPYC).", "Our DFT code, r²SCAN DFPT permittivity and Born charges with their ground state (12 atoms, 45 k-points): 98 s on 16 vCPUs (Intel Xeon).", "Our DFT code, r²SCAN DFPT Γ-point phonons with their ground state (12 atoms, 45 k-points): 7.0 min on 16 vCPUs (Intel Xeon).", "pydefect, finite-size charge corrections, 13 runs: 2 to 3 s each on 4 vCPUs, summing to 32 s.", "Our DFT code, HSE06 single point of the perfect supercell for the step to the valence-band top (48 atoms, 1 k-point): 13 s on 16 vCPUs (Intel Xeon).", "Our DFT code, HSE06 single point with band edges for the step to the valence-band top (12 atoms, 72 k-points): 17 s on 16 vCPUs (Intel Xeon).", "Its runs, timed or not, include those on the perfect crystal, and the semilocal search for the defect's structures."]}}